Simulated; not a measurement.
{"formula": "Rb2(OH)Br", "space_group": "P2_1/m", "property": "point defect", "of": {"defect": "H vacancy"}, "method": {"name": "r²SCAN+rVV10 supercell at one k-point, searched from several starting structures in PBEsol, corrected for its size, and set against HSE06's band edges", "program": "VASP 6.6.1, with our DFT code for the band edges and the permittivity, and pydefect 0.10.1 for the correction"}, "notes": ["Charges from +1 to −1 were calculated, in a supercell of 50 atoms whose images lie 10.3 Å apart. There, at one mean-value k-point, away from Γ, VASP relaxed six defect structures with PBEsol, and then, with r²SCAN+rVV10, the best at each charge that the defect held. A relaxation stops, often at its first step in the second functional, once it is predicted to gain under 4 meV more in the first or 8 meV in the second, and that gain is counted. One that runs out of steps may have up to 50 meV left. The size correction (after Kumagai and Oba) uses a static permittivity of 4.9 to 6.2 by axis.", "The remaining notes are on the crystal's structure and ground state.", "The gap in r²SCAN+rVV10 is typically 20 to 30% too narrow, by our tests."], "caution": "Some of these results are doubtful; see the notes after them.", "values": {"stable_charges": null, "transition_levels": null, "formation_energy_with_fermi_level_at_valence_band_top_eV": null, "formation_energy_with_fermi_level_in_mid_gap_eV": null}, "structure": {"cell": {"a": 6.848, "b": 4.43, "c": 8.845, "beta": 108.38}, "sites": [["Rb", "2e", 0.207, 0.25, 0.3831], ["Rb", "2e", 0.2175, 0.25, 0.9643], ["O", "2e", 0.808, 0.25, 0.8291], ["H", "2e", 0.6595, 0.25, 0.7886], ["Br", "2e", 0.6764, 0.25, 0.3016]], "relaxed_in": "r²SCAN+rVV10", "starting_structure": "a calculated one from the Materials Project"}, "ground_state": {"method": "r²SCAN+rVV10", "program": "our DFT code", "energy_above_hull_meV_per_atom": 9, "magnetic_order": "none"}, "notes_on_the_results": {"notes": ["The band edges are HSE06's, by our DFT code, 5.0 eV apart. Aligned by the mean electrostatic potential, HSE06's valence-band top lies 0.76 eV below r²SCAN+rVV10's, and its conduction-band bottom 0.30 eV above r²SCAN+rVV10's, whose gap is 3.99 eV with the supercell's settings. Unless it is said below, a deep level stays put while those edges move, so its depth changes by that edge's shift.", "The defect's levels aren't settled, since at a charge of +1 a run didn't finish or didn't settle.", "The study goes on without counting those runs of the defect, so none of the numbers below is settled. That leaves no calculated state at a charge of +1, though one there may be stable. It may lie far lower, so any formation energy below may be far too high, and any charge beyond those that were calculated is a guess. As the Fermi level rises through the gap, the defect's charge goes from 0 to −1. (0/−1) lies 3.42 eV above the valence-band top and 1.63 eV below the conduction-band bottom. A missing state could only deepen the acceptor level.", "At a charge of −1, its nearest O (at first 0.97 Å away) moves about 0.25 Å outwards. At a charge of 0, with one unpaired electron and 91% of the atoms' spin on one O, its nearest O (at first 0.97 Å away) moves about 0.2 Å outwards.", "Formation energy, not settled: 0.72 eV with the Fermi level in mid-gap (0.72 eV at the valence-band top and −0.91 eV at the conduction-band bottom), under the conditions of growth that favour the defect most, with a chemical potential, counted from the element at 0 K, of −2.00 eV for H, in equilibrium with solid RbOH from the Materials Project and solid Rb₂O₂ from the Materials Project. Under the conditions that favour it least, it costs 1.29 eV more. Where the energy is below zero, the defect would form until it had moved the Fermi level. These energies put the crystal 9 meV per atom above its competing phases of other formulas, which is within the functional's error, so it is taken as level with them, which narrows the chemical potentials' range or fixes them.", "At a charge of −1 the defect can capture a hole from the valence-band top, which frees 3.42 eV. Its luminescence isn't settled, since its levels aren't, so these numbers are only for information. The atoms then move, by 5.2 amu^½ Å in mass-weighted distance, and give 0.94 eV to phonons, so the emission peaks at 2.48 eV. Of that relaxation, 0.41 eV is the correction for the cell's size, mostly for the ions' polarisation beyond it. The motion and its forces are only those within the cell. By the forces that set off that motion, the phonons' mean energy is 19 meV, and so the Huang–Rhys factor is 50. That makes the band 0.31 eV wide at half its height in the cold, and 0.53 eV at 300 K. The two states' parabolas cross 1.6 eV up, which is the classical barrier to capture without light. Any error in HSE06's gap passes into these energies.", "At a charge of +1 at least one starting structure didn't settle, or rearranged the whole cell, and is left out."], "on_the_method": {"known_error": "This sort of defect wasn't checked systematically, but donors' levels deeper than 0.1 eV were 0.4 eV from measured ones on average, and anion vacancies' 0.6 eV; formation energies were 0.5 eV off for Schottky and Frenkel pairs, nearly all in halides, and a like calculation of neutral oxygen vacancies was 0.8 eV off."}}, "run_times": {"this_property": ["Our DFT code, r²SCAN single point, 2 runs (10 atoms): 7 s (36 k-points) and 13 s (144 k-points) on 4 vCPUs (AMD EPYC).", "Our DFT code, r²SCAN single point with band energies (10 atoms, 36 k-points, bands at 96 k-points): 9 s on 16 vCPUs (AMD EPYC).", "Our DFT code, r²SCAN single point with band energies (10 atoms, 36 k-points, bands at 37 k-points): 7 s on 4 vCPUs (AMD EPYC).", "Our DFT code, HSE06 single point with band energies (10 atoms, 30 k-points, bands at 3 k-points): 73 s on 16 vCPUs (Intel Xeon).", "Our DFT code, r²SCAN single point with band energies (10 atoms, 80 k-points, bands at 4 k-points): 9 s on 4 vCPUs (Intel Xeon).", "Our DFT code, r²SCAN DFPT Γ-point phonons, permittivity and Born charges with their ground state (10 atoms, 36 k-points, further k-points of its own for the field's response): 23 s on 16 vCPUs (Intel Xeon).", "pydefect, finite-size charge corrections, 4 runs: 2 to 3 s each on 4 vCPUs (AMD EPYC), summing to 11 s.", "Its runs, timed or not, include those on the perfect crystal, and any on an element, but not those behind its hull of competing phases."]}}